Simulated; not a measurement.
{"formula": "Cu3NiCr8S16", "space_group": "R3m", "property": "band gap", "method": {"name": "HSE06, without phonons or spin–orbit coupling", "program": "dft", "known_error": "In our tests HSE06 left no gap in two magnets that are measured to have one of about 1 eV or more."}, "notes": ["The calculation keeps the crystal's symmetry, so it could miss a gap that needs orbitals or charges to order, or atoms to pair.", "The remaining notes are on the crystal's structure and ground state.", "Without a U, r²SCAN can turn an insulating sulfide or selenide with moments into a metal, as r²SCAN did GaV₄S₈ in our tests, though most such metals had no gap in HSE06 either.", "r²SCAN can give a metal moments that are too large, or that the real one lacks, and can choose the wrong order."], "structure": {"cell": {"a": 6.949, "c": 34.074}, "sites": [["Cu", "3a", 0, 0, 0], ["Cu", "3a", 0, 0, 0.125], ["Cu", "3a", 0, 0, 0.4999], ["Ni", "3a", 0, 0, 0.625], ["Cr", "3a", 0, 0, 0.313], ["Cr", "3a", 0, 0, 0.8125], ["Cr", "9b", 0.1661, 0.8339, 0.3957], ["Cr", "9b", 0.1658, 0.8342, 0.8957], ["S", "3a", 0, 0, 0.1913], ["S", "3a", 0, 0, 0.4337], ["S", "3a", 0, 0, 0.6902], ["S", "3a", 0, 0, 0.9338], ["S", "9b", 0.1568, 0.8432, 0.7694], ["S", "9b", 0.1587, 0.8413, 0.2699], ["S", "9b", 0.1765, 0.8235, 0.5221], ["S", "9b", 0.1766, 0.8234, 0.0219]], "relaxed_in": "r²SCAN", "starting_structure": "a calculated one from the Materials Project"}, "values": {"band_gap_eV": 0.0}, "ground_state": {"method": "r²SCAN", "program": "dft", "energy_above_hull_meV_per_atom": 2, "band_gap_eV": 0.0, "magnetic_order": "ferrimagnetic"}, "notes_on_the_results": {"notes": ["It isn't counted as a half-metal in HSE06: the minority spin has a gap of 1.77 eV, but the Fermi level lies at or beyond its lower edge."]}, "run_times": {"this_property": ["HSE06 single point with band energies (28 atoms, 32 k-points, bands at 4 k-points, spin-polarised): 17 min on 32 vCPUs (AMD EPYC).", "PBEsol+U single point, 8 runs (28 atoms, 16 k-points, spin-polarised): 30 s to 1.7 min each on 4 vCPUs (AMD EPYC), summing to 9.6 min.", "PBEsol+U search for the lowest filling of the orbitals (28 atoms, 16 k-points, spin-polarised, light settings): 5.1 min on 16 vCPUs (AMD EPYC).", "HSE06 single point with band energies, with its SCF unconverged, 2 runs (28 atoms, 32 k-points, bands at 4 k-points, spin-polarised): 4.4 to 7.2 min each on 32 vCPUs (AMD EPYC).", "Together these used 17 vCPU-hours."]}}